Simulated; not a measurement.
{"formula": "LaY2Rh", "space_group": "Cmcm", "property": "electric field gradients and quadrupole couplings", "method": {"name": "r²SCAN", "program": "dft", "known_error": "In our tests on 74 crystals, none a known magnet or with a U, 83 quadrupole couplings lay typically 10% from the measured ones, but small ones can be far off, and in four salts with nearly degenerate d orbitals Fe's Mössbauer splittings were mostly 1.6 to 3 times too large."}, "notes": ["The gradients are for atoms at rest. Vzz is the tensor's principal value of largest size. A coupling is the size of eQVzz/h, for the isotope's tabulated quadrupole moment Q (Stone, IAEA, INDC(NDS)-0833, 2021).", "The gradients are those of the magnetic state, whose order, uneven filling of the orbitals or slight distortion can give a site a gradient or an asymmetry that the structure's symmetry forbids. Where it makes a site's atoms differ, the largest is given. An NQR line leaves out the hyperfine field of that order, which would split it."], "caution": "Some of these results are doubtful; see the notes after them.", "structure": {"cell": {"a": 3.806, "b": 12.494, "c": 9.744}, "sites": [["La", "4c", 0, 0.0826, 0.25], ["Y", "8f", 0, 0.3568, 0.0715], ["Rh", "4c", 0, 0.7523, 0.25]], "relaxed_in": "r²SCAN", "starting_structure": "a calculated one from the Alexandria database"}, "values": {"sites": {"La": {"Vzz_1e21_V_per_m2": -3.42, "asymmetry": 0.46, "Vzz_axis": "along b", "isotope": "139La", "quadrupole_coupling_size_MHz": 17.0, "highest_NQR_line_MHz": 3.57}, "Y": {"Vzz_1e21_V_per_m2": 2.11, "asymmetry": 0.27}, "Rh": {"Vzz_1e21_V_per_m2": 11.1, "asymmetry": 0.93}}}, "ground_state": {"method": "r²SCAN", "program": "dft", "energy_above_hull_meV_per_atom": 41, "magnetic_order": "ferromagnetic", "kind_of_order_is_decided_in_this_method": false}, "notes_on_the_results": {"notes": ["At Y and Rh, a coarser mesh of k-points may change the gradient by up to a quarter, or by 0.04 × 10²¹ V/m² where it is small.", "Where the asymmetry is near 1, Vzz's sign and axis say little.", "The remaining notes are on the crystal's structure and ground state.", "Another structure of this formula, one from Alexandria in space group Pnma, lies 40 meV per atom below the crystal.", "The magnetic order is undecided, since a rougher run with opposed spins, which are slight within the atomic spheres, ended near or below parallel spins and wasn't followed up. DFT often gives a metal weak moments that the real one lacks, so this one's may not be real."]}, "run_times": {"this_property": ["r²SCAN single point with electric field gradients, 2 runs (8 atoms, spin-polarised): 2.0 min (864 k-points) and 2.9 min (1,800 k-points) on 16 vCPUs (Intel Xeon)."]}}